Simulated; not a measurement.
{"formula": "BaMgSbF7", "space_group": "P2_1/c", "property": "refractive index and optical absorption", "method": {"name": "r²SCAN by independent particles, moved to HSE06's gap, without excitons, local fields, phonons or spin–orbit coupling", "program": "dft", "known_error": "In our tests on 54 crystals with direct gaps over 1.2 eV, it missed the refractive index measured below the gap by 3% on average, while Abbe numbers were about a quarter too high, and absorption near the edge was often only half the measured."}, "notes": ["If p, d or f levels of Sb form a band edge, spin–orbit coupling mixes them, which can shrink the spread between polarisations.", "The onsets rest on HSE06's gap, which is too narrow in such halides, and leave out excitons, which lower a real edge and so take back part of that error. In our tests on five, that gap lay from 1.5 eV under the measured edge of absorption to 0.3 above it.", "Coordinates of k are in the reciprocal axes of the conventional cell.", "The remaining notes are on the crystal's structure and ground state.", "The gap of a halide in r²SCAN is typically 25 to 35% too narrow, by our tests."], "caution": "Some of these results are doubtful; see the notes after them.", "structure": {"cell": {"a": 5.91, "b": 10.563, "c": 9.775, "beta": 95.37}, "sites": [["Ba", "4e", 0.2355, 0.15, 0.0456], ["Mg", "4e", 0.2103, 0.6465, 0.7977], ["Sb", "4e", 0.3075, 0.5784, 0.1475], ["F", "4e", 0.0544, 0.6883, 0.2364], ["F", "4e", 0.0441, 0.1329, 0.594], ["F", "4e", 0.106, 0.5768, 0.621], ["F", "4e", 0.3464, 0.0257, 0.3396], ["F", "4e", 0.3983, 0.6964, 0.97], ["F", "4e", 0.3731, 0.522, 0.3505], ["F", "4e", 0.4651, 0.7404, 0.2243]], "relaxed_in": "r²SCAN", "starting_structure": "a calculated one from the Alexandria database"}, "values": {"refractive_index_at_long_wavelengths": 1.58, "electronic_permittivity": 2.49, "refractive_index_at_589_nm": 1.6, "refractive_index_at_589_nm_by_polarisation": {"at 42° from c": 1.59, "along b": 1.6, "at 37° from a": 1.6}, "birefringence_at_long_wavelengths": 0.013, "birefringence_at_589_nm": 0.015, "abbe_number": 47, "onset_of_direct_absorption_at_1_per_μm_eV": 6.23, "onset_above_band_gap_eV": 0.05, "onset_of_direct_absorption_at_10_per_μm_eV": 6.37, "direct_absorption_at_589_nm_per_μm": 0, "efficiency_of_an_ideal_solar_cell_0.5_μm_thick_by_direct_absorption_percent": 0.0}, "ground_state": {"method": "r²SCAN", "program": "dft", "energy_above_hull_meV_per_atom": 70, "magnetic_order": "none"}, "notes_on_the_results": {"notes": ["Every transition is moved up by 0.93 eV, which makes the least direct gap 6.23 eV, as in HSE06. The band gap in HSE06 is 6.18 eV, and without phonons nothing is absorbed between the two.", "The transition across r²SCAN's least direct gap, at a point near k = (0, 0.12, 0), is allowed: its Kane energy 2|p|²/m is 1.03 eV, as a mean over polarisations.", "Some polarisation reaches 1 per μm at 6.23 eV, and at 6.45 eV all of them do, a spread of 0.22 eV. The first polarisation lies along b and the last perpendicular to the bc plane, 90° apart.", "Up to 13 eV, the mean ε₂, smoothed by 0.1 eV, has peaks of 2.3 at 6.8 eV, 2.5 at 7.3 eV, 1.7 at 10.0 eV and 2.1 at 12.0 eV.", "Spin–orbit coupling, which is left out, narrows the least direct gap by 0.06 eV, and may move the onsets by as much."]}, "run_times": {"this_property": ["HSE06 single point with band energies (40 atoms, 8 k-points, bands at 5 k-points): 87 s on 16 vCPUs (Intel Xeon).", "r²SCAN single point with independent-particle optics (40 atoms, 36 k-points, 18-point k-mesh for the optics, 314 bands, k·p interpolation between the k-points): 53 s on 16 vCPUs (AMD EPYC).", "r²SCAN single point with independent-particle optics (40 atoms, 36 k-points, 1 k-point for the optics, 98 empty bands): 46 s on 16 vCPUs (Intel Xeon).", "Together these used 50 vCPU-minutes."]}}